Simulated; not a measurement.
{"step": "AlH(CH3)2* → AlH(CH3)* + CH3*", "covered_by": "Cl*, 7 in the cell, or 7.5 a nm²", "face": "NiAl(110)", "about": "Part of a network of reactions for the thermal atomic layer deposition of NiAl on itself. The slab was cut from the crystal at rev-vdW-DF2's lattice (a = 2.881 Å), and is 6.2 Å thick, with its lowest 50% of atoms held and Al and Ni outermost. In rev-vdW-DF2 it had the lowest surface energy of 8 endings of 5 low-index faces that aren't polar, each in its smallest cell, at chemical potentials midway between those of the film's equilibria with its two neighbouring solids. In rev-vdW-DF2's tests of this slab with Cl, CO and an adatom, a finer k-mesh than the energies' moved an energy of adsorption by up to 0.02 eV (1.2%), a wider cell (where the site was the same) by 0.01 eV (1.1%), and more held layers by 0.04 eV (2.9%), where the percentages are of those energies' mean size.", "method": "Plane-wave PAW DFT in our DFT code. rev-vdW-DF2 made the structures and vibrations, from starts that learned potentials proposed, and r²SCAN+rVV10, optB88-vdW and RPBE are single points on those structures. optB88-vdW is close kin to rev-vdW-DF2, so their agreement shows little. RPBE has no dispersion, so it binds large fragments too weakly, to the slab and to each other. A star marks what is adsorbed. Energies are electronic, with no zero-point energy unless they say so. PET-MAD ran with D3 dispersion. The slab is Al32Ni32, with its lowest 32 atoms held, in a cell of 0.94 nm² by 25 Å, with a dipole correction. Its k-mesh is 2×2 shifted for structures and 3×3 for energies, which are extrapolated from a Gaussian smearing of 0.2 eV. Each energy had a search for lower electronic states. rev-vdW-DF2's also tested for a magnet, and the other methods have spin only where it found one. In a bond or a structure the slab's atoms are marked (s) and the layer's (l), and z is from the slab's highest atom under the layer alone. Atoms count as bonded within 1.22 times the sum of their covalent radii plus 0.1 Å, and hollows of different stacking aren't told apart. Wavenumbers are with the slab held still, so by the reduced mass the stretch of a bond to one of its atoms is too low, by up to about half where that atom is much the lighter. The layer is held still too, so the stretch of a heavy atom's bond to one of its light atoms can be several times too low. The layer's copies are spectators, and whatever the equation names is added to them. Every structure has that same count, which stay whole on the slab but are arranged anew, and its energy is taken against the layer alone, as its own search arranged it, which needn't be the lowest way. What is added can squeeze the spectators into the rest of a small cell, which can cost more than on a wide face at this coverage. Only a metal atom that is added, bare or in a complex, may bond to spectators, and not if one of its ligands is their like. Any other bond to one counts as another species, and so as another step. Whether such a layer would form, or last at a process's temperature, isn't tested here. Each reactant and product is at its lowest found, in a cell of its own with the whole layer. But AlH(CH3)2* was sought by landing the free molecule, so a lower form may lie behind a barrier. A path may pass through such a form, and the values still count from the given one.", "the_layer_alone_in_rev-vdW-DF2": {"copies_by_their_bonds": {"Cl to 2 Al and 1 Ni": 7}}, "search": "The learned potential PET-MAD began 18 scans and 40 guesses with the bonds half made, tried tops in 64 further arrangements of the spectators, and refined the lowest. DFT tried 3 of its lowest paths, and a lower one may exist. Moves between sites, of the spectators too, are taken to be faster than the step.", "known_errors": ["Against 15 barriers of small molecules on Ru, Rh, Ir and NiAl, derived from measurements (three are those of functionals that match molecular beams, one of them RPBE), the mean absolute error was 0.41 eV (46% of the mean size) in rev-vdW-DF2, 0.50 (55%) in r²SCAN+rVV10, 0.35 (39%) in optB88-vdW and 0.16 (18%) in RPBE. On average rev-vdW-DF2 put the 7 from the gas 0.56 eV (77%) too low, the 5 splittings on the surface 0.29 eV (31%) too low and the 3 recombinations 0.28 eV (22%) too high. In rev-vdW-DF2, 29 differences between them of over 0.2 eV (0.87 on average) were 58% off, and 86% had the right sign. So rev-vdW-DF2 missed our pass mark (0.2 eV and 25%, with differences under 50% off and 85% right in sign). RPBE met it. Trends between faces are barely tested. No measured case had a halogen, a precursor or a large ligand, or was on Mo or a silicide.", "In all 26 whole reactions that were checked against tabulated enthalpies (of metal halides, carbonyls and RuO₄), all four methods put the way from the gaseous precursor to the film too far uphill, by a mean 1.6 to 1.9 eV a molecule (47% to 57% of the mean size). Their spread doesn't show this error, and how it's shared among the steps is unknown.", "That check is of clean faces. Among spectators only two values were checked, water's binding among O on Ru and CO's barrier to burning among O on Rh (with 0.44 of a layer, against the measured 0.5), and the mean absolute error was 0.18 eV (20% of the mean size) in rev-vdW-DF2, 0.33 (37%) in r²SCAN+rVV10, 0.18 (21%) in optB88-vdW and 0.27 (30%) in RPBE. These are too few for a pass.", "A lower arrangement may exist. A fragment that is no step's reactant has seldom had such a start.", "Of 161 random states and tops on covered faces, a search twice as long from another seed found one lower by over 0.1 eV for 29 (18%), by 1.12 eV at most, and only a higher one for 25. It found one for 1 of the 2 that had none.", "In 14 random cases with no spin in the narrower cells, VASP's r²SCAN+rVV10 gave the saddles' heights over their two ends within 0.008 eV of this program's on average (1.0% of their mean size), and 0.04 eV at worst."], "outcome": "The top is a saddle that was converged on DFT's forces, with a negative curvature along its mode. DFT relaxations from its two sides gave the structures before and after it. Those could stop at 0.05 eV/Å, so either may be a shelf and no true minimum.", "top_above_the_reactants_eV": {"covered": {"r²SCAN+rVV10": 0.38, "optB88-vdW": 0.38, "RPBE": 0.38}, "clean": {"rev-vdW-DF2": 0.39, "r²SCAN+rVV10": 0.31, "optB88-vdW": 0.43, "RPBE": 0.53}}, "top_above_the_free_molecule_eV": {"covered": {"r²SCAN+rVV10": -1.61, "optB88-vdW": -1.27, "RPBE": -0.08, "signs": "agree"}, "clean": {"rev-vdW-DF2": -1.4, "r²SCAN+rVV10": -1.78, "RPBE": -0.54}}, "top_above_the_products_eV": {"covered": {"r²SCAN+rVV10": 0.83, "optB88-vdW": 0.77, "RPBE": 0.82}, "clean": {"r²SCAN+rVV10": 0.2, "optB88-vdW": 0.04, "RPBE": 0.13}}, "reaction_energy_eV": {"covered": {"rev-vdW-DF2": -0.42, "r²SCAN+rVV10": -0.44, "optB88-vdW": -0.38, "RPBE": -0.44, "range": "0.06 eV, 14% of their mean size (0.06 eV without RPBE)", "signs": "agree"}, "clean": {"rev-vdW-DF2": 0.28, "optB88-vdW": 0.39, "RPBE": 0.39}}, "rise_of_the_top_from_the_clean_face_eV": {"r²SCAN+rVV10": 0.17, "optB88-vdW": 0.02, "RPBE": 0.45, "signs": "too near zero to tell"}, "entrance": "PET-MAD pressed the molecule through the layer onto the slab and lifted it off in several ways, and DFT relaxed only the highest point of the lowest one or two, with the height of its centre held and springs that keep its bonds from stretching far, which can raise it. A point whose layer then moved by over 0.8 Å is passed over, so the easiest way in may be lower. It lay 3.3 Å from the slab, and at -0.40 eV against the free molecule in rev-vdW-DF2. So no clear barrier over the gas was seen, but the potential may hide one further in.", "rates": {"about": "By transition-state theory, at kT/h over the highest in free energy of the top and the two sides, with no tunnelling, diffusion or count of equivalent paths. Where two fragments meet, a constant is per site, and is to be multiplied by both coverages. The adsorbate's atoms vibrate harmonically on a rigid slab, with imaginary modes and those under 50 cm⁻¹ raised to that, which understates the entropy of what is loosely bound. They leave out the layer's own vibrations and the entropy of its arrangements.", "°C": [200, 300, 400], "forward": {"rev-vdW-DF2_zero_point_change_to_the_top_eV": 0.0, "rev-vdW-DF2_prefactor_over_the_top_at_300_°C_per_s": "2.6e+12", "log10_rate_constant_per_s": {"rev-vdW-DF2": [8.6, 9.3, 9.7], "r²SCAN+rVV10": [8.3, 9.0, 9.5], "optB88-vdW": [8.3, 9.0, 9.5], "RPBE": [8.3, 9.0, 9.5], "range": [0.3, 0.3, 0.2], "range_without_RPBE": [0.3, 0.3, 0.2]}}, "backward": {"rev-vdW-DF2_zero_point_change_to_the_top_eV": 0.01, "rev-vdW-DF2_prefactor_over_the_top_at_300_°C_per_s": "1.2e+12", "log10_rate_constant_per_s": {"rev-vdW-DF2": [3.7, 5.1, 6.1], "r²SCAN+rVV10": [3.2, 4.7, 5.8], "optB88-vdW": [3.8, 5.2, 6.2], "RPBE": [3.2, 4.8, 5.8], "range": [0.6, 0.5, 0.4], "range_without_RPBE": [0.6, 0.5, 0.4]}}, "from_the_gas": {"about": "Of an ideal gas that is trapped at every collision, and then either leaves or takes this step, on 15 sites a nm². It assumes a free way to where the path begins, which may be a ready hole in the layer, so the real chance may be orders of magnitude lower.", "collisions_per_site_and_s_at_10_Pa": [11000.0, 9600.0, 8900.0], "log10_chance_per_collision_if_the_way_in_is_free": {"rev-vdW-DF2": [0.0, 0.0, 0.0], "r²SCAN+rVV10": [0.0, 0.0, 0.0], "optB88-vdW": [0.0, 0.0, 0.0], "RPBE": [-6.2, -6.1, -6.1], "range": [6.2, 6.1, 6.1], "range_without_RPBE": [0.0, 0.0, 0.0]}}}, "in_rev-vdW-DF2": {"apart": {"AlH(CH3)2*": "Al to 2 Al and 1 Ni; C to 1 Al; H to 1 Ni; Al to a spectator's Cl", "AlH(CH3)*": "Al to 2 Al and 2 Ni; H to 1 Ni; Al to a spectator's Cl", "CH3*": "C to 1 Ni"}, "along_the_path": {"before": {"eV_against_the_top_on_the_structures_mesh": -0.3, "parting_Al1–C6_Å": 2.02, "bonded": "Al to 1 Al and 1 Ni; H to 1 Ni; Al to a spectator's Cl"}, "top": {"eV_against_the_top_on_the_structures_mesh": 0.0, "parting_Al1–C6_Å": 2.4, "bonded": "Al to 2 Al and 1 Ni; C to 1 Al; H to 1 Ni; Al to a spectator's Cl (×2)"}, "after": {"eV_against_the_top_on_the_structures_mesh": -0.39, "parting_Al1–C6_Å": 3.54, "bonded": "Al to 1 Al and 2 Ni; C to 1 Al; H to 1 Ni; Al to a spectator's Cl (×2)"}}, "at_the_top": {"bonds_to_the_slab_Å": {"Al1–Ni(s)": [2.48], "Al1–Al(s)": [2.94, 2.95], "C6–Al(s)": [2.1], "H10–Ni(s)": [1.54]}, "own_bonds_Å": {"Al1–C2": 1.96, "Al1–C6": 2.4, "Al1–H10": 1.91}, "bader_charge_e": 0.28, "bader_charges_e": {"Al1": 2.21, "C2": -0.71, "C6": -0.81}, "work_function_eV": {"the_layer_alone": 5.04, "with_it": 4.91}, "wavenumbers_cm-1": "126i 92 124 132 139 187 221 264 295 385 499 607 635 641 664 691 798 1184 1224 1364 1395 1406 1413 1695 2896 2933 2958 3010 3022 3022", "to_the_nearest_spectators_Å": ["Al1–Cl(l) 2.25", "Al1–Cl(l) 2.80", "H8–Cl(l) 2.62", "H7–Cl(l) 2.75"], "structure_Å": "Al1 0.00 0.00 2.23; C2 0.75 -0.78 3.86; H3 0.35 -1.78 4.06; H4 0.53 -0.14 4.72; H5 1.84 -0.86 3.78; C6 -2.27 -0.80 2.35; H7 -3.11 -0.11 2.54; H8 -2.62 -1.84 2.41; H9 -1.65 -0.71 3.27; H10 1.05 -1.11 1.08; Al(s) -0.56 1.82 -0.02; Al(s) -2.12 -0.58 0.26; Ni(s) 0.38 -0.52 -0.17; Cl(l) -0.93 2.04 2.42; Cl(l) 2.21 1.71 2.05; Cl(l) -3.47 -4.23 1.75; Cl(l) -4.25 2.27 1.78"}}, "run_times": ["a search for a fragment's layers with the learned potential PET-MAD (80 atoms): 1,263 s on 16 vCPUs (AMD EPYC).", "anneals by molecular dynamics, and relaxations with a learned potential, and not DFT (71 atoms): 109 s on one shared H100.", "relaxations with a learned potential, and not DFT (71 atoms): 2 s on one shared H100.", "rev-vdW-DF2 relaxation of a slab in our DFT code, 5 runs (71 atoms): 41 to 84 s each on 16 vCPUs (AMD EPYC).", "rev-vdW-DF2 single point on a slab in our DFT code, with a search for lower electronic states, 4 runs (71 to 81 atoms): 23 to 385 s each on 16 vCPUs (AMD EPYC, Intel Xeon).", "a search for a fragment's poses with the learned potential PET-MAD (74 atoms): 594 s on 16 vCPUs (AMD EPYC).", "a search for a step's saddles with the learned potential PET-MAD, 2 runs (74 to 81 atoms): 321 to 1,157 s each on 16 vCPUs (AMD EPYC).", "a search for a fragment's poses among spectators with the learned potential PET-MAD (81 atoms): 721 s on 16 vCPUs (Intel Xeon).", "rev-vdW-DF2 search for a saddle and its ends in our DFT code, with the learned potential PET-MAD choosing the steps (81 atoms): 1,885 s on 16 vCPUs (AMD EPYC).", "r²SCAN+rVV10 single point on a slab in our DFT code, with a search for lower electronic states, 2 runs (71 to 81 atoms): 144 to 231 s each on 16 vCPUs (Intel Xeon).", "optB88-vdW single point on a slab in our DFT code, with a search for lower electronic states, 2 runs (71 to 81 atoms): 54 to 79 s each on 16 vCPUs (Intel Xeon).", "RPBE single point on a slab in our DFT code, with a search for lower electronic states, 2 runs (71 to 81 atoms): 24 to 25 s each on 16 vCPUs (AMD EPYC).", "rev-vdW-DF2 force constants of an adsorbate by finite differences in our DFT code, 2 runs (81 atoms): 287 to 352 s each on 16 vCPUs (AMD EPYC)."]}